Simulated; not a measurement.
{"material": "amorphous Fe₆₇Co₁₈Nb₈B₇", "nominal_atomic_percent": {"B": 7.0, "Co": 18.0, "Fe": 67.0, "Nb": 8.0}, "how_its_cells_were_made": "The learned potential PET-OMat-S 1.0 cooled 4 melts of about 100 atoms (starting temperature 2600 to 3300 K) at 71 to 90 K/ps, with its pressure corrected to DFT's, to 45% of their starting temperature, and then to 300 K in a few ps. VASP, in r²SCAN at one k-point, with collinear spin from a ferromagnetic start, then relaxed each glass's atoms and volume at 0 K. So fast a quench leaves more disorder than a real glass has, and the composition may really crystallise or unmix.", "cell": "Number 3 of 4. One cell's values scatter about the glass's.", "atoms_in_the_cell": {"B": 7, "Co": 17, "Fe": 65, "Nb": 8}, "structure": {"method": "A learned potential's quench, relaxed in r²SCAN by VASP.", "cubic_cell_side_angstrom": 10.475, "positions_angstrom": {"B": [[4.32, 8.25, 4.92], [4.95, 0.98, 2.86], [1.52, 10.22, 3.6], [8.16, 7.69, 3.32], [5.94, 0.26, 4.04], [9.08, 4.42, 5.34], [9.41, 9.59, 5.25]], "Co": [[6.57, 7.77, 1.98], [2.97, 3.79, 4.94], [0.48, 3.66, 5.53], [9.38, 0.63, 8.09], [3.53, 4.32, 9.61], [4.04, 3.36, 6.92], [4.47, 9.42, 0.48], [5.6, 3.13, 2.52], [2.22, 0.2, 0.19], [1.44, 7.58, 6.48], [4.14, 6.8, 3.26], [7.27, 9.53, 7.86], [4.92, 9.13, 3.12], [8.89, 9.19, 1.74], [2.02, 5.9, 10.34], [1.05, 9.72, 5.45], [0.47, 7.44, 0.43]], "Fe": [[7.97, 5.86, 4.04], [0.86, 4.06, 9.46], [9.45, 5.43, 10.15], [3.66, 0.15, 8.77], [0.07, 9.7, 10.26], [5.8, 9.49, 5.68], [9.58, 2.56, 3.76], [3.64, 6.43, 5.73], [3.65, 0.0, 4.71], [6.11, 5.45, 2.41], [6.14, 7.28, 4.35], [5.65, 4.21, 0.26], [9.08, 1.41, 1.41], [4.93, 8.58, 8.53], [5.1, 2.09, 4.8], [8.02, 4.0, 1.79], [8.86, 7.98, 10.09], [9.07, 2.84, 9.57], [0.39, 6.9, 8.5], [7.32, 1.63, 8.23], [1.43, 3.73, 3.12], [10.01, 5.0, 3.53], [9.04, 6.54, 1.83], [6.5, 10.34, 1.54], [1.17, 6.39, 2.39], [7.39, 4.19, 8.82], [2.6, 2.27, 8.85], [3.08, 10.39, 2.34], [6.67, 8.54, 10.22], [2.38, 8.25, 4.08], [7.41, 5.37, 6.27], [2.42, 8.48, 9.66], [10.33, 3.66, 1.28], [2.9, 7.91, 1.51], [9.94, 6.31, 5.98], [7.16, 6.04, 0.07], [7.57, 9.49, 3.78], [0.48, 2.5, 7.7], [1.63, 5.81, 4.66], [0.83, 9.05, 2.08], [5.22, 2.63, 8.84], [8.26, 0.07, 10.04], [10.27, 1.09, 5.93], [7.26, 1.57, 3.02], [0.46, 1.6, 10.06], [0.95, 1.3, 2.06], [10.17, 7.88, 4.09], [3.36, 2.32, 3.03], [5.27, 4.82, 4.87], [6.33, 3.18, 6.63], [2.13, 3.0, 0.76], [5.89, 0.28, 9.53], [6.99, 2.19, 0.28], [1.54, 1.61, 4.38], [3.38, 8.99, 6.7], [9.67, 4.74, 7.74], [9.83, 0.13, 3.55], [8.71, 2.91, 6.69], [5.15, 0.85, 7.06], [7.99, 8.04, 5.68], [5.66, 7.39, 6.65], [9.71, 8.85, 7.13], [3.21, 6.81, 8.21], [7.35, 3.54, 4.37], [2.59, 1.52, 6.46]], "Nb": [[5.26, 5.3, 8.04], [4.65, 6.77, 0.14], [3.47, 4.8, 1.98], [1.3, 10.24, 8.0], [1.97, 4.82, 7.27], [4.32, 1.74, 0.65], [7.71, 0.79, 5.65], [8.01, 6.88, 8.11]]}}, "density": {"method": "The volume that VASP's r²SCAN gave after the learned potential's quench.", "known_error": "Against 31 measured amorphous metals it was 3% high on average, and its root-mean-square error in a change was 9%.", "g_per_cm3": 7.88}}